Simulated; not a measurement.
{"formula": "YBiV2O8", "space_group": "I-4m2", "property": "phonon spectrum", "method": {"name": "harmonic phonons by finite displacements in r²SCAN", "program": "The DFT code for the forces and phonopy 4.13 for the dynamical matrices, with our own scripts for the force constants, their interpolation and the sums", "known_error": "In our tests of r²SCAN on insulators without moments, the highest optical frequency at Γ, without any longitudinal shift, was typically 1.3% from the measured one (91 crystals) and the entropy at 298 K 1.2% (62), with nine in ten within about 6 and 4%, but one soft polar mode was 30% too low. Those tests had phonopy's usual interpolation, and not this one, which hasn't been tested against measurement. It's least sure for the softest sound waves, which it can make too stiff or too soft, and so for the displacements, above all in layers, chains or molecules."}, "notes": ["The force constants are from frozen waves at 4 distinct wavevectors, on a superlattice that is at least 12 Å across.", "The LO–TO splitting is from Born charges and ε∞ found by perturbation theory with r²SCAN.", "The optical frequencies at Γ are without the shift of the longitudinal modes.", "The sums over the modes are given whether or not the crystal survives to each temperature, and leave out anharmonicity and thermal expansion.", "An instability between the calculated wavevectors could be missed, as could a weak one to a uniform strain.", "The Debye temperature is that of a Debye spectrum with the same mean frequency, and can lie far from the usual one, which rests on the sound waves.", "Wavevectors q are in the reciprocal axes of the conventional cell.", "The vibrations are calculated without spin–orbit coupling, which can shift them with such heavy atoms."], "values": {"has_imaginary_modes": false, "highest_frequency_cm-1": 947, "optical_frequencies_at_gamma_cm-1": [81, 93, 93, 95, 136, 136, 170, 179, 179, 192, 206, 206, 236, 242, 242, 260, 293, 293, 337, 367, 374, 374, 420, 438, 466, 761, 761, 789, 806, 806, 817, 877, 893], "highest_longitudinal_frequency_at_gamma_cm-1": 947, "frequencies_at_zone_boundary_cm-1": {"q = (0, 0, 1)": [45, 45, 72, 87, 87, 117, 153, 153, 155, 168, 168, 180, 183, 217, 217, 231, 250, 250, 281, 289, 292, 292, 360, 360, 387, 398, 447, 481, 757, 757, 816, 816, 863, 875, 887, 888], "q = (1/2, 1/2, 0)": [59, 62, 94, 108, 127, 130, 154, 154, 158, 162, 175, 176, 195, 214, 238, 239, 239, 248, 289, 301, 323, 326, 327, 333, 406, 417, 427, 454, 779, 783, 796, 818, 864, 872, 887, 895], "q = (1/2, 0, 1/2)": [61, 79, 93, 104, 105, 127, 135, 142, 149, 172, 182, 196, 215, 217, 234, 246, 253, 272, 279, 304, 318, 323, 339, 342, 368, 396, 426, 484, 770, 775, 786, 803, 829, 878, 882, 934]}, "dispersion_cm-1": {"(ζ, 0, 0)": {"ζ = 0": [0, 0, 0, 81, 93, 95, 110, 136, 143, 170, 179, 192, 205, 206, 223, 236, 242, 260, 275, 293, 294, 337, 367, 374, 374, 420, 438, 466, 761, 789, 803, 806, 817, 877, 893, 914], "ζ = 1/2*": [37, 59, 86, 88, 104, 122, 140, 149, 149, 165, 180, 184, 203, 209, 220, 238, 244, 254, 272, 294, 315, 322, 330, 369, 387, 418, 433, 468, 762, 789, 801, 812, 841, 876, 887, 906], "ζ = 1": [45, 45, 72, 87, 87, 117, 153, 153, 155, 168, 168, 180, 183, 217, 217, 231, 250, 250, 281, 289, 292, 292, 360, 360, 387, 398, 447, 481, 757, 757, 816, 816, 863, 875, 887, 888]}, "(ζ, ζ, 0)": {"ζ = 0": [0, 0, 0, 81, 93, 95, 110, 136, 143, 170, 179, 192, 205, 206, 223, 236, 242, 260, 275, 293, 294, 337, 367, 374, 374, 420, 438, 466, 761, 789, 803, 806, 817, 877, 893, 914], "ζ = 1/4*": [45, 54, 78, 88, 98, 109, 130, 140, 154, 166, 179, 188, 206, 219, 222, 232, 246, 262, 268, 302, 306, 325, 354, 359, 381, 424, 432, 460, 769, 791, 799, 815, 826, 880, 886, 910], "ζ = 1/2": [59, 62, 94, 108, 127, 130, 154, 154, 158, 162, 175, 176, 195, 214, 238, 239, 239, 248, 289, 301, 323, 326, 327, 333, 406, 417, 427, 454, 779, 783, 796, 818, 864, 872, 887, 895]}, "(0, 0, ζ)": {"ζ = 0": [0, 0, 0, 81, 93, 93, 113, 136, 136, 170, 179, 179, 206, 206, 231, 242, 242, 260, 293, 293, 321, 337, 367, 374, 374, 423, 438, 466, 761, 761, 806, 806, 811, 877, 893, 947], "ζ = 1/2*": [63, 63, 91, 91, 101, 119, 124, 124, 155, 155, 182, 187, 209, 218, 218, 264, 270, 275, 275, 311, 311, 315, 340, 340, 358, 395, 429, 499, 771, 771, 786, 805, 805, 881, 892, 941], "ζ = 1": [45, 45, 72, 87, 87, 117, 153, 153, 155, 168, 168, 180, 183, 217, 217, 231, 250, 250, 281, 289, 292, 292, 360, 360, 387, 398, 447, 481, 757, 757, 816, 816, 863, 875, 887, 888]}}, "density_of_states": {"bin_width_cm-1": 50, "percent_of_modes": [1, 9, 12, 12, 11, 9, 10, 6, 5, 3, 0, 0, 0, 0, 0, 8, 5, 7, 2]}, "mean_frequency_cm-1": 366, "mean_frequency_by_element_cm-1": {"Y": 172, "Bi": 93, "V": 422, "O": 410}, "debye_temperature_of_the_mean_frequency_K": 702, "widest_gap_cm-1": 258, "branch_groups": [{"branches": 28, "range_cm-1": [0, 499], "kinetic_energy_percent": {"O": 64, "V": 14, "Bi": 11, "Y": 11}}, {"branches": 8, "range_cm-1": [757, 947], "kinetic_energy_percent": {"O": 75, "V": 25}}], "zero_point_energy_meV_per_atom": 68.1, "vibrational_free_energy_meV_per_atom": {"50 K": 68, "100 K": 66, "200 K": 55, "298 K": 36, "600 K": -56, "1000 K": -233}, "vibrational_entropy_J_per_K_mol_atoms": {"50 K": 1.7, "100 K": 6.0, "200 K": 14.7, "298 K": 21.6, "600 K": 36.3, "1000 K": 48.3}, "isochoric_heat_capacity_J_per_K_mol_atoms": {"50 K": 3.6, "100 K": 9.2, "200 K": 15.6, "298 K": 18.9, "600 K": 22.8, "1000 K": 24.1}, "isochoric_specific_heat_at_298_K_J_per_g_K": 0.429, "mean_on_site_force_constant_N_per_m": {"Y": 185, "Bi": 154, "V": 788, "O": 225}, "rms_displacement_along_one_axis_at_298_K_Å": {"Y": 0.073, "Bi": 0.081, "V": 0.07, "O": 0.102}, "rms_displacement_along_one_axis_at_0_K_Å": {"Y": 0.036, "Bi": 0.032, "V": 0.037, "O": 0.063}, "rms_displacement_by_axis_at_298_K_Å": {"Y": {"c": 0.067, "perpendicular to c": 0.075}, "Bi": {"c": 0.072, "perpendicular to c": 0.085}, "V": {"c": 0.058, "perpendicular to c": 0.075}, "O": {"c": 0.09, "perpendicular to c": 0.108}}}, "structure": {"cell": {"a": 7.219, "c": 6.362}, "sites": [["Y", "2a", 0, 0, 0], ["Bi", "2c", 0, 0.5, 0.25], ["V", "2b", 0, 0, 0.5], ["V", "2d", 0, 0.5, 0.75], ["O", "8i", 0.1795, 0, 0.6749], ["O", "8i", 0.3148, 0, 0.0816]], "relaxed_in": "r²SCAN", "starting_structure": "a calculated one from the Materials Project"}, "ground_state": {"method": "r²SCAN", "program": "dft", "energy_above_hull_meV_per_atom": 5, "magnetic_order": "none"}, "notes_on_the_results": {"notes": ["For the interpolation, each force constant, apart from the dipoles' part, which is summed by Ewald's method, is shared among its pair's periodic images, with weights that fall as the seventh power of their distance, and the shares are then adjusted to meet Born and Huang's conditions of rotational invariance and zero stress. That leaves the modes at the superlattice's own wavevectors as they were calculated.", "The zone's boundary is listed only where a wave doubles the cell. The softest mode there has 39% of its kinetic energy on Bi, 23% on O, 21% on V and 16% on Y, and moves the atoms mostly perpendicular to c.", "The dispersion's lines are in the reciprocal axes of the conventional cell, and run from Γ up to the wave that doubles the primitive cell. A point with * is interpolated, which is least sure for the lowest branches, and can make a real mode imaginary, or an imaginary one real. At ζ = 0 the longitudinal modes have their shift for that direction.", "The remaining notes are on the crystal's structure and ground state.", "Without spin–orbit coupling, a wide gap in r²SCAN of an oxide of Bi is typically within about 10% of the measured edge of absorption."]}, "run_times": {"this_property": ["r²SCAN single point, 17 runs (12 atoms, 128 k-points): 15 to 27 s each on 4 vCPUs (AMD EPYC), summing to 6.6 min.", "r²SCAN single point, 38 runs (24 atoms, 64 k-points): 11 to 18 s each on 16 vCPUs (AMD EPYC), summing to 9.4 min.", "r²SCAN DFPT permittivity and Born charges with their ground state (12 atoms, 4×4×4 k-mesh, further k-points of its own for the field's response): 22 s on 4 vCPUs (AMD EPYC).", "phonopy, phonon spectrum and thermal properties from given force constants (12 atoms): 4 s on 4 vCPUs (AMD EPYC).", "phonopy, phonon spectrum and thermal properties from given force constants (12 atoms): 28 s on 1 vCPU (Intel Xeon).", "phonopy, phonon density of states from given force constants (12 atoms): 11 s on 1 vCPU (Intel Xeon).", "phonopy, phonon dispersion from given force constants (12 atoms): 1 s on 1 vCPU (Intel Xeon).", "Together these used 3.0 vCPU-hours."]}}